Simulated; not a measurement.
{"formula": "Yb5Au3", "space_group": "I4/mcm", "property": "relaxed structure and formation energy", "method": {"name": "r²SCAN", "program": "our DFT code", "known_error": "On alloys and other crystals with few anions or none in our tests, it missed measured formation enthalpies by 0.05 eV per atom and volumes by 1.5% on average. Its competing phases and elements may have used any of our builds. Put on one zero, their energies agreed within 0.13 meV per atom in nine of ten, but about one magnetic run in fifty ended in another state."}, "notes": ["A learned potential took the relaxation's first steps, and DFT finished it. No distortion of lower symmetry was looked for, except any that an order of spins or orbitals brings, so the crystal may be unstable against one.", "The hull is built from a list of measured and predicted phases of these elements, in the same method. Most of those were relaxed by a learned potential and then loosely by DFT, which in a few left the potential's cell as it was.", "In our tests the cohesive energies of 22 transition metals missed by 0.4 eV per atom on average, and a compound carries its elements' errors in proportion.", "The states at the Fermi level are averaged over about 0.1 eV.", "A label such as Yb1 counts that element's sites, in the structure's order.", "The formation energy is relative to fcc Yb and fcc Au.", "Our list of phases has no other structure of this formula, so none was compared.", "r²SCAN binds trivalent Yb too weakly, by about 0.6 eV for each Yb atom beyond its usual error, and divalent YbCl₂ by 0.4, in our tests against measurement. It also puts Yb's filled 4f levels too high, which narrows the gap of a compound of divalent Yb or closes it."], "structure": {"cell": {"a": 7.677, "c": 14.061}, "sites": [["Yb", "4c", 0, 0, 0], ["Yb", "16l", 0.1674, 0.6674, 0.1457], ["Au", "4a", 0, 0, 0.25], ["Au", "8h", 0.3679, 0.8679, 0]], "relaxed_in": "r²SCAN", "before_relaxation": {"source": "a measured one from the Crystallography Open Database", "space_group": "I4/mcm", "cell": {"a": 7.793, "c": 14.26}, "sites": [["Yb", "4c", 0, 0, 0], ["Yb", "16l", 0.17, 0.67, 0.15], ["Au", "4a", 0, 0, 0.25], ["Au", "8h", 0.38, 0.88, 0]]}}, "values": {"formation_energy_eV_per_atom": -0.792, "energy_above_hull_meV_per_atom": 0, "cohesive_energy_eV_per_atom": 3.34, "band_gap_eV": 0.0, "states_at_fermi_level_per_eV_per_atom": 0.88, "unenhanced_sommerfeld_coefficient_mJ_per_K2_per_mol_of_atoms": 2.08, "density_g_per_cm3": 11.67, "volume_Å3_per_atom": 25.9, "magnetic_order": "none", "formation_energy_with_spin_orbit_eV_per_atom": -0.826, "band_gap_with_spin_orbit_eV": 0.0, "states_at_fermi_level_with_spin_orbit_per_eV_per_atom": null, "dimensions_of_bonding": 3, "is_polar": false, "nearest_neighbours_Å": {"Au–Au": 2.87, "Yb–Au": 2.99}, "neighbours": {"Yb1": "6 Au (4 at 3.00 and 2 at 3.52 Å) and 8 Yb at 3.52 Å", "Yb2": "5 Au (1 at 2.99, 2 at 3.09 and 2 at 3.21 Å) and 4 Yb (1 at 3.44, 2 at 3.52 and 1 at 3.63 Å)", "Au1": "10 Yb (8 at 3.21 and 2 at 3.52 Å)", "Au2": "1 Au at 2.87 Å and 8 Yb (2 at 2.99, 2 at 3.00 and 4 at 3.09 Å)"}, "lowest_mixture_of_other_formulas": [{"formula": "Yb3Au2", "space_group": "P4/mbm", "share_of_atoms": 0.625, "formation_energy_eV_per_atom": -0.833, "structure_is_by_analogy": true}, {"formula": "Yb2Au", "space_group": "Pnma", "share_of_atoms": 0.375, "formation_energy_eV_per_atom": -0.724, "structure_is_from": "the Materials Project"}], "energy_above_that_mixture_meV_per_atom": 0}, "measured": ["Measured at an unlisted temperature: a = 7.793 Å and c = 14.260 Å (Iandelli and Palenzona, Journal of the Less Common Metals, 1969; COD 1510517). The relaxed volume is 4.3% smaller. In the measured cell, the relaxed fractional coordinates put every atom within 0.14 Å of its measured place. One Au atom's nearest Au in the measured crystal lies at 2.65 Å, and in the relaxed one those two lie 2.87 Å apart. Either the calculation or the measurement may be at fault, since published coordinates are often much less sure than the cell.", "Measured: volume 27.06 Å³/atom (diffraction)."], "notes_on_the_results": {"notes": ["The values with spin–orbit coupling rest on a further run, with no atom moved. All the others leave it out. In our tests on six compounds, our DFT code and VASP differed by 0.01 eV per atom on average in the coupling's effect on the formation energy. The states vary steeply with energy near the Fermi level, so their average can be far from the density at that level itself.", "The relaxed crystal is itself among the listed phases, one from the Materials Project, and the Materials Project or the COD lists a sample in its space group.", "No lower state came from starting with parallel or opposed spins."]}, "run_times": {"relaxation_and_ground_state": ["Our DFT code, r²SCAN single point, 7 runs (16 atoms): from 17 s (75 k-points, light settings) to 36 s (3×3×3 k-mesh, spin-polarised) on 4 vCPUs (AMD EPYC), summing to 3.1 min.", "Our DFT code, r²SCAN single point, 5 runs: from 13 s (16 atoms, 75 k-points, spin-polarised, light settings) to 50 s (32 atoms, 64 k-points, spin-polarised, light settings) on 16 vCPUs (AMD EPYC), summing to 2.2 min.", "Our DFT code, r²SCAN relaxation (16 atoms, 5×5×5 k-mesh, 6 steps): 17 s on 16 vCPUs (AMD EPYC).", "Our DFT code, r²SCAN single point with band energies (16 atoms, 5×5×5 k-mesh, bands at 70 k-points): 21 s on 16 vCPUs (AMD EPYC).", "Our DFT code, r²SCAN single point with density of states (16 atoms, 75 k-points, 600-point k-mesh for the density of states): 18 s on 16 vCPUs (AMD EPYC).", "Our DFT code, r²SCAN+SOC single point with density of states (16 atoms, 75 k-points, 600-point k-mesh for the density of states): 59 s on 16 vCPUs (AMD EPYC).", "Together these used 78 vCPU-minutes."]}}